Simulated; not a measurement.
{"formula": "MgBeO2", "space_group": "Pna2_1", "property": "relaxed structure and formation energy", "method": {"name": "r²SCAN", "program": "dft", "known_error": "On oxides and halides in our tests, it missed measured formation enthalpies by 0.07 eV per atom and volumes by 1% on average. Its competing phases and elements may have used one too. Put on one zero, their energies agreed within 0.13 meV per atom in nine of ten, but about one magnetic run in fifty ended in another state."}, "notes": ["A learned potential took the relaxation's first steps, and DFT finished it. No distortion of lower symmetry was looked for, except any that an order of spins or orbitals brings, so the crystal may be unstable against one.", "The hull is built from a list of measured and predicted phases of these elements, in the same method. Most of those were relaxed by a learned potential and then loosely by DFT, which in a few left the potential's cell as it was.", "A label such as O1 counts that element's sites, in the structure's order.", "The formation energy is relative to hcp Mg, hcp Be and O₂ molecules.", "Our list of phases has no other structure of this formula, so none was compared.", "The gap in r²SCAN is typically 20 to 30% too narrow, by our tests."], "structure": {"cell": {"a": 5.135, "b": 6.017, "c": 4.679}, "sites": [["Mg", "4a", 0.099, 0.1213, 0], ["Be", "4a", 0.0703, 0.6247, 0.0152], ["O", "4a", 0.0468, 0.5982, 0.3634], ["O", "4a", 0.1083, 0.1504, 0.4261]], "relaxed_in": "r²SCAN", "before_relaxation": {"source": "a calculated one from the Alexandria database", "space_group": "Pna2_1", "cell": {"a": 5.184, "b": 6.078, "c": 4.719}, "sites": [["Mg", "4a", 0.0993, 0.1212, 0], ["Be", "4a", 0.07, 0.625, 0.0145], ["O", "4a", 0.0459, 0.5976, 0.3638], ["O", "4a", 0.1086, 0.151, 0.4275]]}}, "values": {"formation_energy_eV_per_atom": -2.872, "energy_above_hull_meV_per_atom": 103, "cohesive_energy_eV_per_atom": 5.67, "band_gap_eV": 5.57, "gap_is_direct": true, "least_direct_gap_eV": 5.57, "density_g_per_cm3": 3.0, "volume_Å3_per_atom": 9.03, "magnetic_order": "none", "dimensions_of_bonding": 3, "is_polar": true, "nearest_neighbours_Å": {"Be–O": 1.63, "Mg–O": 1.93}, "neighbours": {"Mg": "5 O (4 at 1.93 to 2.00 and 1 at 2.69 Å) [distorted MgO₅ trigonal bipyramid; 2 more O at 3.15 to 3.23 Å]", "Be": "4 O at 1.63 to 1.71 Å [BeO₄ tetrahedron, angles 106 to 113°]", "O1": "2 Be at 1.63 and 1.64 Å (123° apart) and 2 Mg at 1.93 and 1.95 Å", "O2": "2 Be at 1.69 and 1.71 Å (122° apart) and 3 Mg (1 at 1.98, 1 at 2.00 and 1 at 2.69 Å)"}, "shortest_distances_of_other_pairs_Å": {"Mg–Be": 2.83, "Be–Be": 2.87, "Mg–Mg": 2.94}, "lowest_mixture_of_other_formulas": [{"formula": "BeO", "space_group": "P6_3mc", "share_of_atoms": 0.5, "formation_energy_eV_per_atom": -2.978, "structure_is_from": "the Materials Project"}, {"formula": "MgO", "space_group": "Fm-3m", "share_of_atoms": 0.5, "formation_energy_eV_per_atom": -2.973, "structure_is_from": "the Materials Project"}], "energy_above_that_mixture_meV_per_atom": 103}, "notes_on_the_results": {"notes": ["Through its 5 O, Mg shares edges with 2 Mg and 2 Be, and corners with 4 Mg (Mg–O–Mg 101 to 171°) and 6 Be. Through its 4 O, Be shares edges with 2 Mg, and corners with 6 Mg and 4 Be (Be–O–Be 122 to 123°).", "No moments survive from a start with parallel spins.", "The band gap is direct, at Γ."]}, "run_times": {"relaxation_and_ground_state": ["The learned potential PET-MAD, first guess at the structure, which DFT may not use (16 atoms): 13 s on 4 vCPUs (Intel Xeon).", "r²SCAN single point, 2 runs (16 atoms): 12 s (72 k-points, spin-polarised) and 15 s (240 k-points) on 4 vCPUs.", "r²SCAN relaxation (16 atoms, 72 k-points, 5 steps): 13 s on 4 vCPUs (AMD EPYC).", "r²SCAN single point with band energies (16 atoms, 72 k-points, bands at 95 k-points): 7 s on 16 vCPUs (AMD EPYC).", "r²SCAN single point with band energies (16 atoms, 72 k-points, bands at 4 k-points): 9 s on 4 vCPUs (AMD EPYC).", "Together these used 6.0 vCPU-minutes."]}}